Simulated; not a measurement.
{"material": "V₃Ir on ZnO(0001)", "family": "contacts to zinc oxide and gallium oxide", "design": {"semiconductor": "ZnO", "face": "(0001)", "contact": "V3Ir"}, "name": "V₃Ir on ZnO(0001)", "semiconductor": "ZnO", "semiconductor_face": "(0001)", "contact": "V3Ir", "contact_structure": "relaxed from COD 1523683", "contact_space_group": "Pm-3n", "spin": "none, so any magnetic order is left out", "terminating_element": null, "segregated_element": null, "method": "Periodic cells of alternating semiconductor and contact, each with two interfaces and its own orientation of the contact, which takes the strain. The learned potential PET-MAD chose each cell's endings and arrangement. Our DFT code then relaxed all but the semiconductor's middle in r²SCAN (PAW, 480 eV). A barrier joins r²SCAN's Fermi level to the bulk's HSE06 band edges through the electrostatic potential in that middle, with spin–orbit coupling in the valence edge. It is the named face's, and the interface energy is the mean of that face's and the opposite one's. The interface energy is against the bulk semiconductor and the strained contact, whose strain energy is the learned potential's, at the chemical potentials given, which are in the middle of any range that is left free, and against the pure element for any added atoms. That with no reservoir has each cell at the potentials that favour it least, of those that the two crystals allow. A relaxation has settled once its forces are under 0.12 eV/Å and the next step promises under 0.03 eV, or once they are under 0.35 eV/Å and two steps have gained under 0.03 eV.", "check_against_measurements": {"summary": "This method failed its comparison with measurements on such contacts. Against published electron barriers of 28 contacts on ZnO and β-Ga₂O₃, it was 0.57 eV off (root mean square), and 0.28 eV too low on average. The difference between two contacts was 0.75 eV off, which is worse than the 0.25 eV of predicting none, as it makes barriers vary with the metal far more than measured ones do. Compounds and interface energies are unchecked. That comparison came before the search was made to favour stoichiometric faces, and a rerun of most of its cases was still worse than predicting none. The calculated gaps of ZnO and β-Ga₂O₃ are only 2.50 and 4.19 eV, against a measured 3.35 (as quoted in Allen's thesis, University of Canterbury, 2008) and 4.88 (as quoted by Mock et al., Physical Review B 96, 245205, 2017), so hole barriers are probably too low. So these values are this method's, and aren't known to be a real contact's.", "properties": {}}, "notes": ["on this polar face the barrier is rough, as the potential's slope in the semiconductor's middle is followed in a straight line to the face", "every interface is clean and at 0 K; the search lets the outer 3 to 4 Å of each crystal mix, which for a reactive metal can take up most or all of the contact, as that may be only 11 Å thick", "the search is short and can miss the lowest arrangement, and the barriers have no image lowering or band bending", "the k-mesh is shifted to leave out the zone's centre, so states at a band's very edge aren't sampled; a negative barrier means that the Fermi level lies in the band, and its size is rough", "VASP supplied the band edges' small steps from the k-mesh to the true extrema, and the spin–orbit shift", "in choosing the cells, any more or less O than a stoichiometric face has was priced at whichever end of the semiconductor's range of chemical potentials favours it least", "the search could add or remove outer atoms, so the element that meets the contact needn't be the one that usually ends this face"], "caution": "Some of these results are doubtful; see the notes after them.", "electron_barrier_eV": -0.33, "hole_barrier_eV": 2.83, "hse06_band_gap_eV": 2.5, "interface_energy_J_per_m2": -0.93, "interface_energy_with_no_reservoir_J_per_m2": 1.82, "values_are": "means over the cells", "cells_without_a_result": 0, "barrier_standard_error_eV": 0.27, "barrier_standard_error_is": "from the 0.27 eV by which such a contact's cells usually scatter", "chemical_potentials_against_the_elements_eV": {"Zn": -1.64, "O": -1.64, "V": -0.38, "Ir": -1.13}, "cells": [{"contact_face": "(111)", "contact_strains_percent": [-3.7, -3.7], "area_angstrom2": 36.3, "formula": "Ir8O38V31Zn32", "electron_barrier_eV": -0.33, "hole_barrier_eV": 2.83, "interface_energy_J_per_m2": -0.93, "rough_electron_barrier_at_the_opposite_face_eV": 0.13, "k_mesh": [6, 6, 1], "largest_force_eV_per_angstrom": 0.121, "relaxation_settled": true, "thickest_mixed_layer_angstrom": 0.5, "contact_atoms": 39, "contact_atoms_over_3.6_angstrom_from_the_semiconductors": 17, "structure_from_the_learned_potential": {"lattice_angstrom": [[6.478, 0.0, 0.0], [-3.239, 5.61, 0.0], [3.094, -2.127, 36.165]], "species": ["V", "V", "V", "Ir", "V", "V", "V", "Ir", "O", "V", "V", "V", "O", "O", "O", "O", "O", "Zn", "Zn", "Zn", "Zn", "O", "O", "O", "O", "Zn", "Zn", "Zn", "Zn", "O", "O", "O", "O", "Zn", "Zn", "Zn", "Zn", "O", "O", "O", "O", "Zn", "Zn", "Zn", "Zn", "O", "O", "O", "O", "Zn", "Zn", "Zn", "Zn", "O", "O", "O", "O", "Zn", "Zn", "Zn", "Zn", "O", "O", "O", "O", "Zn", "Zn", "Zn", "Zn", "Zn", "Zn", "O", "O", "O", "Zn", "Zn", "O", "O", "O", "O", "V", "V", "V", "O", "V", "V", "V", "V", "Ir", "V", "V", "V", "Ir", "V", "V", "V", "Ir", "V", "V", "V", "Ir", "V", "V", "V", "Ir", "V", "V", "V", "Ir"], "cartesian_positions_angstrom": [[-0.721, 1.564, -15.583], [2.561, 4.384, -15.562], [1.741, 0.147, -15.541], [3.346, 2.053, -14.858], [0.914, 2.47, -14.216], [-1.416, 3.842, -14.16], [0.903, 5.302, -14.126], [0.095, 0.26, -13.463], [0.362, 3.851, -12.98], [2.648, 0.779, -12.605], [4.784, 1.989, -12.592], [2.335, 3.312, -12.525], [4.11, 3.92, -12.494], [3.044, 0.102, -10.853], [1.723, 2.968, -10.75], [4.964, 2.521, -10.711], [3.213, 5.61, -10.686], [-1.721, 4.512, -10.248], [0.2, 1.807, -10.103], [1.52, 4.889, -10.131], [3.242, 1.894, -9.974], [-1.623, 4.624, -8.246], [1.572, 4.718, -8.182], [0.062, 1.878, -8.149], [3.234, 1.877, -8.077], [-3.224, 5.591, -7.558], [-1.568, 2.79, -7.499], [-0.067, 5.584, -7.487], [1.62, 2.87, -7.47], [0.002, -0.004, -5.583], [4.867, 2.801, -5.544], [-0.015, 5.609, -5.538], [1.623, 2.821, -5.523], [1.621, 4.694, -4.894], [3.242, 1.872, -4.897], [-1.634, 4.668, -4.891], [0.008, 1.858, -4.898], [1.619, 4.675, -2.929], [3.239, 1.87, -2.929], [-1.619, 4.675, -2.929], [0.0, 1.87, -2.929], [0.0, 0.0, -2.296], [4.858, 2.805, -2.296], [0.0, 5.61, -2.296], [1.619, 2.805, -2.296], [0.0, 0.0, -0.316], [4.858, 2.805, -0.316], [0.0, 5.61, -0.316], [1.619, 2.805, -0.316], [1.619, 4.675, 0.316], [3.239, 1.87, 0.316], [-1.619, 4.675, 0.316], [0.0, 1.87, 0.316], [1.619, 4.675, 2.296], [3.239, 1.87, 2.296], [-1.619, 4.675, 2.296], [0.0, 1.87, 2.296], [0.0, 0.0, 2.929], [4.858, 2.805, 2.929], [0.0, 5.61, 2.929], [1.619, 2.805, 2.929], [-0.002, -0.009, 4.967], [4.856, 2.799, 4.922], [-0.015, 5.62, 4.909], [1.632, 2.805, 4.918], [1.574, 4.667, 5.502], [3.241, 1.864, 5.53], [-1.594, 4.655, 5.52], [0.009, 1.893, 5.491], [-0.066, 5.653, 8.341], [-0.025, -0.022, 7.766], [1.512, 4.674, 7.513], [0.037, 1.909, 7.518], [3.241, 1.868, 7.519], [4.873, 2.75, 8.147], [1.657, 2.834, 8.132], [-1.58, 4.632, 7.546], [6.314, -0.025, 9.749], [2.023, 2.646, 10.211], [4.709, 2.514, 10.218], [-2.682, 4.108, 10.763], [4.668, -0.103, 10.776], [0.922, 1.178, 10.749], [0.136, 4.031, 10.95], [3.3, 1.671, 11.352], [1.649, 3.586, 12.092], [-0.769, 2.346, 11.946], [2.351, -0.543, 12.131], [-0.064, -0.058, 12.873], [4.022, 3.166, 13.495], [1.62, 1.752, 13.528], [4.022, 0.428, 13.532], [-0.023, 3.648, 14.241], [2.386, 4.107, 14.935], [1.597, -0.105, 14.948], [-0.828, 1.34, 14.947], [3.213, 1.785, 15.658], [-1.65, 3.656, 16.362], [0.79, 5.053, 16.353], [0.781, 2.244, 16.361], [-0.029, -0.088, 17.061], [2.397, 0.379, 17.77], [4.837, 1.783, 17.771], [2.399, 3.188, 17.774], [-0.03, 3.655, 18.474], [4.828, -0.095, 19.189], [0.782, 1.321, 19.192], [-2.469, 4.13, 19.206], [3.226, 1.787, 19.846]]}, "structure_relaxed_in_r2scan": {"lattice_angstrom": [[6.478, 0.0, 0.0], [-3.239, 5.61, 0.0], [3.057, -2.105, 36.251]], "species": ["V", "V", "V", "Ir", "V", "V", "V", "Ir", "O", "V", "V", "V", "O", "O", "O", "O", "O", "Zn", "Zn", "Zn", "Zn", "O", "O", "O", "O", "Zn", "Zn", "Zn", "Zn", "O", "O", "O", "O", "Zn", "Zn", "Zn", "Zn", "O", "O", "O", "O", "Zn", "Zn", "Zn", "Zn", "O", "O", "O", "O", "Zn", "Zn", "Zn", "Zn", "O", "O", "O", "O", "Zn", "Zn", "Zn", "Zn", "O", "O", "O", "O", "Zn", "Zn", "Zn", "Zn", "Zn", "Zn", "O", "O", "O", "Zn", "Zn", "O", "O", "O", "O", "V", "V", "V", "O", "V", "V", "V", "V", "Ir", "V", "V", "V", "Ir", "V", "V", "V", "Ir", "V", "V", "V", "Ir", "V", "V", "V", "Ir", "V", "V", "V", "Ir"], "cartesian_positions_angstrom": [[-0.696, 1.545, -15.593], [2.544, 4.354, -15.581], [1.768, 0.124, -15.573], [3.372, 2.037, -14.89], [0.901, 2.435, -14.186], [-1.406, 3.817, -14.132], [0.891, 5.3, -14.137], [0.135, 0.174, -13.607], [0.325, 3.844, -13.007], [2.64, 0.794, -12.604], [4.754, 1.968, -12.532], [2.299, 3.337, -12.564], [4.097, 3.825, -12.457], [3.024, 0.111, -10.829], [1.706, 3.002, -10.729], [4.963, 2.509, -10.64], [3.216, 5.634, -10.603], [-1.737, 4.501, -10.263], [0.226, 1.838, -10.074], [1.507, 4.91, -10.127], [3.209, 1.919, -9.98], [-1.62, 4.623, -8.225], [1.568, 4.73, -8.152], [0.071, 1.891, -8.1], [3.227, 1.885, -8.061], [-3.219, 5.596, -7.579], [-1.571, 2.79, -7.51], [-0.072, 5.596, -7.494], [1.629, 2.887, -7.461], [0.003, -0.002, -5.575], [4.867, 2.802, -5.532], [-0.018, 5.613, -5.525], [1.624, 2.829, -5.498], [1.62, 4.706, -4.905], [3.243, 1.877, -4.907], [-1.636, 4.67, -4.904], [0.009, 1.86, -4.913], [1.619, 4.675, -2.929], [3.239, 1.87, -2.929], [-1.619, 4.675, -2.929], [0.0, 1.87, -2.929], [0.0, 0.0, -2.296], [4.858, 2.805, -2.296], [0.0, 5.61, -2.296], [1.619, 2.805, -2.296], [0.0, 0.0, -0.316], [4.858, 2.805, -0.316], [0.0, 5.61, -0.316], [1.619, 2.805, -0.316], [1.619, 4.675, 0.316], [3.239, 1.87, 0.316], [-1.619, 4.675, 0.316], [0.0, 1.87, 0.316], [1.619, 4.675, 2.296], [3.239, 1.87, 2.296], [-1.619, 4.675, 2.296], [0.0, 1.87, 2.296], [0.0, 0.0, 2.929], [4.858, 2.805, 2.929], [0.0, 5.61, 2.929], [1.619, 2.805, 2.929], [0.013, 0.003, 4.948], [4.873, 2.813, 4.906], [-0.002, 5.629, 4.888], [1.64, 2.812, 4.899], [1.585, 4.677, 5.514], [3.255, 1.873, 5.545], [-1.574, 4.67, 5.553], [0.019, 1.902, 5.51], [-0.019, 5.695, 8.426], [-0.005, -0.012, 7.782], [1.543, 4.684, 7.493], [0.053, 1.921, 7.523], [3.273, 1.896, 7.505], [4.896, 2.785, 8.165], [1.685, 2.85, 8.128], [-1.55, 4.668, 7.551], [6.292, -0.024, 9.767], [2.002, 2.618, 10.179], [4.692, 2.605, 10.191], [-2.71, 4.134, 10.796], [4.645, -0.186, 10.761], [0.921, 1.168, 10.744], [0.126, 3.978, 11.027], [3.295, 1.646, 11.303], [1.634, 3.517, 12.129], [-0.806, 2.323, 11.939], [2.354, -0.55, 12.161], [-0.09, -0.075, 12.902], [3.997, 3.152, 13.479], [1.604, 1.716, 13.54], [4.017, 0.405, 13.551], [-0.047, 3.623, 14.275], [2.37, 4.108, 14.968], [1.578, -0.133, 14.998], [-0.843, 1.315, 14.98], [3.197, 1.77, 15.678], [-1.669, 3.643, 16.4], [0.769, 5.026, 16.389], [0.771, 2.236, 16.388], [-0.048, -0.098, 17.1], [2.388, 0.379, 17.817], [4.814, 1.769, 17.827], [2.37, 3.181, 17.814], [-0.047, 3.641, 18.535], [4.81, -0.096, 19.227], [0.751, 1.3, 19.241], [-2.48, 4.129, 19.248], [3.192, 1.768, 19.913]]}}], "notes_on_the_results": {"notes": ["in cell 1 the two interfaces together hold much more O than the semiconductor's formula gives, as the search could add and remove atoms; a real contact with less O to draw on could have another barrier", "at electron barriers under 0.37 eV the Fermi level is inside r²SCAN's own conduction band, whose electrons may hold the barrier up", "a negative interface energy may mean that the two crystals gain by reacting, or may come from where a free chemical potential was put in its range. The barrier is that of the arrangements found, and another search could give a different one", "the search could add or remove atoms at the chemical potentials given, as if from a reservoir, and the interface energy includes what that gained; had the two crystals been their only source, with pure elements left over, the same cells would give 1.82 J/m², or less if those elements reacted in turn"]}, "run_times": ["structure search with the learned potential PET-MAD (109 atoms): 487 s on 16 vCPUs (AMD EPYC).", "r²SCAN relaxation in our DFT code (109 atoms): 115 s on 16 vCPUs (AMD EPYC).", "r²SCAN single point in our DFT code (109 atoms): 954 s on 16 vCPUs (Intel Xeon)."]}